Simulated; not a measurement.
{"conductor": "PtAl (B20)", "space_group": "P2_13 (198)", "shape": "a free-standing (100) film with both faces ending in Al and Pt that, as cut, lies 0.92 Å above the next layer, of Al and Pt", "atoms_in_the_bare_cut's_repeat": "Al10Pt10", "cover_on_the_upper_face": "Cl", "nominal_thickness_nm_at_r²SCAN's_lattice": 1.22, "series": ["The (100) films of PtAl (B20) with both faces ending in Al and Pt that, as cut, lies 0.92 Å above the next layer, of Al and Pt, with Cl on the upper face", "Covers on the 1.22 nm (100) film of PtAl (B20) with both faces ending in Al and Pt that, as cut, lies 0.92 Å above the next layer, of Al and Pt"], "about": "The ballistic conductance counts the channels that are open along the current, with the atoms at rest. It's the most that this perfect periodic structure could pass, with ideal contacts, and isn't a resistivity: a real line conducts far less once it's longer than a mean free path, and roughness can scatter its surface's states most.", "method": "Plane-wave PAW DFT in VASP, in r²SCAN, PBEsol, RPBE and PBEsol+SOC, at 450 eV, with the datasets Al, Cl and Pt, about 13 Å of vacuum and no dipole correction. The structure is r²SCAN's, and in PBEsol and RPBE it's scaled evenly to that method's own bulk volume, without being relaxed again. PBEsol+SOC adds spin–orbit coupling to PBEsol's converged potential, without further self-consistency. The self-consistent run, which gives the work function, has a Gaussian smearing of 0.06 eV, and k-points that span 60 Å or more. In its fixed potential we took the bands and their slopes at 288 k-points in r²SCAN. Our own script then continued each level linearly across its cell of that mesh, found the chemical potential at 300 K, and averaged the number of open channels over the electrons' energies. The bulk's values are calculated likewise, along the same direction. The nominal thickness is that of a layer that holds the conductor's atoms at the bulk's mean volume for an atom. The adsorption energy is over the bare film and half of a molecule of Cl2, at 0 K and with no zero-point energy, so a negative one binds. 1 fΩ m² is 10⁻¹⁵ Ω m², and one quantum is 77.5 µS.", "structure_found_by": "It's a flat cut through the crystal. It keeps r²SCAN's bulk lattice along its plane, in the shortest repeat. PBEsol relaxed all its atoms, both as cut and from a shaken start with no symmetry. The shaken one ended no lower, to within 7 meV, so r²SCAN then relaxed the other. Longer repeats and other packings weren't searched, so it needn't be the lowest form, and a real film might reconstruct or break up. One Cl atom in each repeat was then set on the upper face at 6 places in turn, and the whole film was shaken and relaxed in PBEsol. Those ended up to 0.70 eV apart, and r²SCAN relaxed the lowest, in any symmetry that it nearly had and that cost it no energy. It did the same for the next that was over 0.02 eV higher, and this is the lower of the two. Other coverages, other orders and starts beneath the face weren't tried. The cover has one atom in each repeat of the bare film, or 4.2 per nm². It's perfectly ordered, so it changes the bands but scatters nothing. Its atoms lie 4.9 Å apart, in rows that are 4.9 Å apart and run at 0° to [010] and 90° to [001]. r²SCAN's relaxation has 0.1 eV of smearing, and k-points that span 40 Å or more. With those it also tried a start with parallel moments and one with mixed signs. No moment of 0.1 μB stayed that lowers the cell by 3 meV, so the final runs start with no spin.", "tests": "Our sums gave free electrons' exact conductance within 1% in one, two and three dimensions, but they can miscount at a node or a small gap, usually upwards, unless the mesh there is very fine. Several metals' bulk conductances are within about 1% of those that a second code, our DFT code, gave by another method, and CoSi's and CuAl2's within 3%. A finer mesh moved most tested bulks' by at most about 1%. In seven films, of Cu, Ru, Mo, NiAl, MoP, CoSi and NbAs, a cutoff of 600 eV, 5 Å more vacuum, denser k-points or a finer mesh for the bands moved r²SCAN's conductance by at most 1.1%, its excess energy by 0.4% and its work function by 0.03 eV (0.7%). ", "lab_check": "The conductance hasn't been checked against measurements. The work functions missed our check, on 24 clean faces of ten elements, in films of 1.5 nm or more, against Derry, Kern and Worth's recommended values (as arXiv:1902.07811 quotes them). On average r²SCAN's were 0.28 eV (5.9%) off, PBEsol's 0.20 eV (4.2%) and RPBE's 0.41 eV (8.7%), mostly too low, where our mark was 5%. Their changes between faces were 38 to 43% off, against a mark of 35%, though about 89% had the right sign.", "results": {"r²SCAN": {"ballistic_conductance_along": {"[010]": {"in_quanta_of_2e2_over_h_per_nm_of_width": 4.2, "per_area_of_the_cross_section_per_fOhm_m2": 0.267, "the_bulk's_per_fOhm_m2": 0.202, "over_the_bulk's": 1.32, "over_the_bare_film's": 0.84, "quanta_with_the_chemical_potential_shifted_by_eV": {"-0.2": 5.01, "-0.1": 3.44, "+0.1": 4.66, "+0.2": 4.83}, "conductivity_over_the_bulk's_if_all_states_had_one_lifetime": 1.07}, "[001]": {"in_quanta_of_2e2_over_h_per_nm_of_width": 4.06, "per_area_of_the_cross_section_per_fOhm_m2": 0.258, "the_bulk's_per_fOhm_m2": 0.202, "over_the_bulk's": 1.27, "over_the_bare_film's": 0.827, "quanta_with_the_chemical_potential_shifted_by_eV": {"-0.2": 4.62, "-0.1": 3.43, "+0.1": 4.29, "+0.2": 4.43}, "conductivity_over_the_bulk's_if_all_states_had_one_lifetime": 1.1}}, "density_of_states_at_the_chemical_potential_per_eV_and_atom_of_the_conductor": 0.223, "the_bulk's_density_of_states": 0.136, "mean_of_the_two_faces'_work_functions_eV": 5.17, "adsorption_energy_eV_per_atom": -2.18}, "PBEsol": {"lengths_scaled_by": 0.9981, "ballistic_conductance_along": {"[010]": {"in_quanta_of_2e2_over_h_per_nm_of_width": 4.18, "per_area_of_the_cross_section_per_fOhm_m2": 0.266, "the_bulk's_per_fOhm_m2": 0.209, "over_the_bulk's": 1.27, "over_the_bare_film's": 0.817, "quanta_with_the_chemical_potential_shifted_by_eV": {"-0.2": 5.37, "-0.1": 3.52, "+0.1": 4.74, "+0.2": 4.92}, "conductivity_over_the_bulk's_if_all_states_had_one_lifetime": 1.04}, "[001]": {"in_quanta_of_2e2_over_h_per_nm_of_width": 4.06, "per_area_of_the_cross_section_per_fOhm_m2": 0.258, "the_bulk's_per_fOhm_m2": 0.209, "over_the_bulk's": 1.24, "over_the_bare_film's": 0.811, "quanta_with_the_chemical_potential_shifted_by_eV": {"-0.2": 5.03, "-0.1": 3.5, "+0.1": 4.42, "+0.2": 4.47}, "conductivity_over_the_bulk's_if_all_states_had_one_lifetime": 1.07}}, "density_of_states_at_the_chemical_potential_per_eV_and_atom_of_the_conductor": 0.232, "the_bulk's_density_of_states": 0.149, "mean_of_the_two_faces'_work_functions_eV": 5.15, "adsorption_energy_eV_per_atom": -2.03}, "RPBE": {"lengths_scaled_by": 1.0133, "ballistic_conductance_along": {"[010]": {"in_quanta_of_2e2_over_h_per_nm_of_width": 4.16, "per_area_of_the_cross_section_per_fOhm_m2": 0.261, "the_bulk's_per_fOhm_m2": 0.232, "over_the_bulk's": 1.13, "over_the_bare_film's": 0.797, "quanta_with_the_chemical_potential_shifted_by_eV": {"-0.2": 5.8, "-0.1": 3.94, "+0.1": 4.84, "+0.2": 5.09}, "conductivity_over_the_bulk's_if_all_states_had_one_lifetime": 0.954}, "[001]": {"in_quanta_of_2e2_over_h_per_nm_of_width": 4.08, "per_area_of_the_cross_section_per_fOhm_m2": 0.256, "the_bulk's_per_fOhm_m2": 0.232, "over_the_bulk's": 1.1, "over_the_bare_film's": 0.8, "quanta_with_the_chemical_potential_shifted_by_eV": {"-0.2": 5.43, "-0.1": 3.76, "+0.1": 4.59, "+0.2": 4.61}, "conductivity_over_the_bulk's_if_all_states_had_one_lifetime": 1.01}}, "density_of_states_at_the_chemical_potential_per_eV_and_atom_of_the_conductor": 0.238, "the_bulk's_density_of_states": 0.185, "mean_of_the_two_faces'_work_functions_eV": 5.03, "adsorption_energy_eV_per_atom": -1.8}, "PBEsol+SOC": {"lengths_scaled_by": 0.9981, "ballistic_conductance_along": {"[010]": {"in_quanta_of_2e2_over_h_per_nm_of_width": 3.97, "per_area_of_the_cross_section_per_fOhm_m2": 0.253, "the_bulk's_per_fOhm_m2": 0.198, "over_the_bulk's": 1.28, "over_the_bare_film's": 0.854, "quanta_with_the_chemical_potential_shifted_by_eV": {"-0.2": 4.86, "-0.1": 3.47, "+0.1": 4.46, "+0.2": 4.45}, "conductivity_over_the_bulk's_if_all_states_had_one_lifetime": 1.07}, "[001]": {"in_quanta_of_2e2_over_h_per_nm_of_width": 3.7, "per_area_of_the_cross_section_per_fOhm_m2": 0.236, "the_bulk's_per_fOhm_m2": 0.198, "over_the_bulk's": 1.19, "over_the_bare_film's": 0.825, "quanta_with_the_chemical_potential_shifted_by_eV": {"-0.2": 4.6, "-0.1": 3.41, "+0.1": 4.07, "+0.2": 4.05}, "conductivity_over_the_bulk's_if_all_states_had_one_lifetime": 1.06}}, "density_of_states_at_the_chemical_potential_per_eV_and_atom_of_the_conductor": 0.238, "the_bulk's_density_of_states": 0.167}}, "agreement_on_the_conductance_per_area": {"[010]": {"range_across_methods_as_percent_of_their_mean": 5, "it_is": "above the bulk's in every method"}, "[001]": {"range_across_methods_as_percent_of_their_mean": 9, "it_is": "above the bulk's in every method"}}, "inside_the_film": {"about": "In r²SCAN. The shares of the conductance along [010] weigh each state by its projections on the atoms' spheres, which favour d orbitals.", "layers": 10, "spacings_of_the_top_layers_in_the_bulk_and_here_A": [[0.923, 0.881], [1.516, 1.524], [0.923, 0.917]], "the_cover": {"atoms_per_nm2": 4.2, "height_over_the_conductor's_highest_atom_A": 1.93, "bonds_within_1.25_times_its_shortest_A": {"Al": [2.2]}, "percent_of_the_conductance": 2.1}, "percent_of_the_conductance_by_layer_from_the_top": [["AlPt", 11.1], ["AlPt", 12.7], ["AlPt", 9.3], ["AlPt", 8.8], ["AlPt", 7.9], ["AlPt", 7.6], ["AlPt", 8.9], ["AlPt", 7.7], ["AlPt", 12.2], ["AlPt", 11.7]]}, "structure_in_r²SCAN": {"repeat_A": [[4.8774, 0.0, 0.0], [0.0, 4.8774, 0.0]], "currents'_directions": {"[010]": [1.0, 0.0, 0.0], "[001]": [0.0, 1.0, 0.0]}, "atoms_A": [["Pt", 6.607, 4.227, 7.604], ["Al", 5.724, 6.731, 7.581], ["Al", 4.182, 4.2, 8.28], ["Pt", 8.169, 6.635, 8.374], ["Pt", 5.694, 5.753, 9.958], ["Al", 6.655, 8.171, 9.925], ["Al", 8.142, 5.752, 10.808], ["Pt", 4.205, 8.208, 10.795], ["Pt", 6.637, 4.22, 12.349], ["Al", 5.701, 6.676, 12.353], ["Al", 4.191, 4.224, 13.255], ["Pt", 8.145, 6.668, 13.241], ["Pt", 5.691, 5.756, 14.749], ["Al", 6.645, 8.187, 14.799], ["Al", 8.132, 5.729, 15.697], ["Pt", 4.218, 8.198, 15.686], ["Pt", 6.605, 4.182, 17.178], ["Al", 5.728, 6.602, 17.252], ["Al", 4.175, 4.314, 18.213], ["Pt", 8.161, 6.661, 17.979], ["Cl", -0.75, -1.613, 20.142]]}, "run_times": ["r²SCAN relaxation of a bulk crystal, in VASP, 2 runs (8 atoms): 48 to 188 s each on 16 vCPUs (AMD EPYC).", "r²SCAN bands of a bulk crystal, in VASP (8 atoms): 1,477 s on 32 vCPUs (AMD EPYC).", "PBEsol relaxation of a bulk crystal, in VASP, 2 runs (8 atoms): 23 to 57 s each on 16 vCPUs (AMD EPYC, Intel Xeon).", "PBEsol bands of a bulk crystal, in VASP (8 atoms): 867 s on 32 vCPUs (Intel Xeon).", "RPBE relaxation of a bulk crystal, in VASP, 2 runs (8 atoms): 16 to 48 s each on 16 vCPUs (Intel Xeon).", "RPBE bands of a bulk crystal, in VASP (8 atoms): 452 s on 32 vCPUs (AMD EPYC).", "PBEsol bands with spin–orbit coupling of a bulk crystal, in VASP (8 atoms): 1,218 s on 32 vCPUs (Intel Xeon).", "PBEsol relaxation of a film, in VASP, 10 runs (20 to 21 atoms): 126 to 2,270 s each on 32 vCPUs (AMD EPYC).", "r²SCAN relaxation of a film, in VASP, 3 runs (20 to 21 atoms): 1,279 to 1,496 s each on 32 vCPUs (AMD EPYC, Intel Xeon).", "r²SCAN single point of a film, in VASP, 7 runs (20 to 21 atoms): 347 to 1,765 s each on 32 vCPUs (AMD EPYC, Intel Xeon).", "r²SCAN bands of a film, in VASP, 2 runs (20 to 21 atoms): 2,146 to 3,543 s each on 32 vCPUs (AMD EPYC, Intel Xeon).", "r²SCAN single point of a bulk crystal, in VASP (8 atoms): 227 s on 16 vCPUs (AMD EPYC).", "PBEsol bands of a film, in VASP, 2 runs (20 to 21 atoms): 866 to 1,421 s each on 32 vCPUs (AMD EPYC, Intel Xeon).", "PBEsol single point of a bulk crystal, in VASP (8 atoms): 63 s on 16 vCPUs (Intel Xeon).", "RPBE bands of a film, in VASP, 2 runs (20 to 21 atoms): 1,585 to 1,807 s each on 32 vCPUs (AMD EPYC, Intel Xeon).", "RPBE single point of a bulk crystal, in VASP (8 atoms): 135 s on 16 vCPUs (Intel Xeon).", "PBEsol bands with spin–orbit coupling of a film, in VASP, 2 runs (20 to 21 atoms): 4,816 to 5,410 s each on 32 vCPUs (AMD EPYC).", "PBEsol relaxation of a film, in VASP, which ended unfinished, 2 runs (21 atoms): 1,888 to 2,340 s each on 32 vCPUs (AMD EPYC).", "r²SCAN relaxation of a molecule, in VASP, 2 runs (2 atoms): 20 to 36 s each on 16 vCPUs (Intel Xeon).", "r²SCAN single point of a molecule, in VASP (2 atoms): 18 s on 16 vCPUs (AMD EPYC).", "PBEsol single point of a film, in VASP (20 atoms): 205 s on 32 vCPUs (AMD EPYC).", "PBEsol relaxation of a molecule, in VASP, 2 runs (2 atoms): 10 to 11 s each on 16 vCPUs (Intel Xeon).", "PBEsol single point of a molecule, in VASP (2 atoms): 6 s on 16 vCPUs (Intel Xeon).", "RPBE single point of a film, in VASP (20 atoms): 291 s on 32 vCPUs (AMD EPYC).", "RPBE relaxation of a molecule, in VASP, 2 runs (2 atoms): 8 to 14 s each on 16 vCPUs (AMD EPYC).", "RPBE single point of a molecule, in VASP (2 atoms): 9 s on 16 vCPUs (AMD EPYC)."]}